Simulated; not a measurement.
{"formula": "Hf2ON2", "space_group": "P1", "property": "band gap", "method": {"name": "HSE06, without phonons or spin–orbit coupling, but for the values that name the coupling", "program": "dft", "known_error": "In our tests on 150 semiconductors to which it gave 1 to 4 eV, HSE06 missed the measured gap by 0.3 eV on average, and was up to about 1 eV too narrow in ionic ones."}, "notes": ["HSE06's band edges were sought on its k-mesh, at points where the ground state's bands lie at or near their edges, and where its own levels pointed to a narrower gap. So a place that symmetry doesn't fix is usually taken from those bands, and is only rough.", "The change that spin–orbit coupling makes to the gap is from HSE06 made self-consistent with it.", "Coordinates of k are in the reciprocal axes of the conventional cell."], "structure": {"cell": {"a": 8.69, "b": 8.697, "c": 8.712, "alpha": 109.47, "beta": 109.54, "gamma": 109.3}, "sites": [["Hf", "1a", 0, 0, 0], ["Hf", "1a", 0.0053, 0.5154, 0.4898], ["Hf", "1a", 0.0399, 0.7629, 0.2881], ["Hf", "1a", 0.2229, 0.968, 0.7476], ["Hf", "1a", 0.2573, 0.2168, 0.4667], ["Hf", "1a", 0.2637, 0.7302, 0.9616], ["Hf", "1a", 0.2888, 0.5428, 0.2419], ["Hf", "1a", 0.4771, 0.2588, 0.2201], ["Hf", "1a", 0.5122, 0.5205, 0.0138], ["Hf", "1a", 0.5198, 0.0278, 0.51], ["Hf", "1a", 0.5481, 0.7709, 0.7932], ["Hf", "1a", 0.7218, 0.4798, 0.7546], ["Hf", "1a", 0.7545, 0.7901, 0.5286], ["Hf", "1a", 0.7645, 0.3011, 0.0397], ["Hf", "1a", 0.7881, 0.0433, 0.2468], ["Hf", "1a", 0.9693, 0.2594, 0.718], ["O", "1a", 0.0232, 0.0614, 0.778], ["O", "1a", 0.0604, 0.2917, 0.5203], ["O", "1a", 0.2311, 0.2858, 0.238], ["O", "1a", 0.273, 0.7848, 0.2308], ["O", "1a", 0.4578, 0.4745, 0.7278], ["O", "1a", 0.472, 0.2397, 0.9532], ["O", "1a", 0.4908, 0.7723, 0.5317], ["O", "1a", 0.9712, 0.519, 0.7354], ["N", "1a", 0.0011, 0.9732, 0.2316], ["N", "1a", 0.0453, 0.5012, 0.2637], ["N", "1a", 0.2315, 0.4648, 0.9662], ["N", "1a", 0.2481, 0.9789, 0.0152], ["N", "1a", 0.2789, 0.7462, 0.7251], ["N", "1a", 0.2858, 0.0264, 0.5519], ["N", "1a", 0.5143, 0.252, 0.4678], ["N", "1a", 0.5418, 0.7829, 0.0446], ["N", "1a", 0.5498, 0.5427, 0.2739], ["N", "1a", 0.7357, 0.2738, 0.2744], ["N", "1a", 0.7386, 0.9996, 0.4579], ["N", "1a", 0.7506, 0.2414, 0.7737], ["N", "1a", 0.7674, 0.0448, 0.9832], ["N", "1a", 0.7775, 0.5592, 0.0344], ["N", "1a", 0.7797, 0.7372, 0.7596], ["N", "1a", 0.9633, 0.7416, 0.492]], "relaxed_in": "r²SCAN", "starting_structure": "a calculated one from the Materials Project"}, "values": {"band_gap_eV": 3.18, "gap_type": "indirect", "valence_top_at": "near k = (0.43, 0.26, −0.27)", "conduction_bottom_at": "Γ", "least_direct_gap_eV": 3.28, "least_direct_gap_at": "Γ", "band_gap_with_spin_orbit_eV": 3.15, "least_direct_gap_with_spin_orbit_eV": 3.28}, "ground_state": {"method": "r²SCAN", "program": "dft", "energy_above_hull_meV_per_atom": 0, "band_gap_eV": 2.44, "band_gap_with_spin_orbit_eV": 2.42, "magnetic_order": "none"}, "run_times": {"this_property": ["HSE06 single point with band energies (40 atoms, 3×3×3 k-mesh, bands at 8 k-points): 1.9 min on 32 vCPUs (AMD EPYC).", "HSE06 single point with band energies (40 atoms, 8 k-points, bands at 1 k-point): 61 s on 16 vCPUs (AMD EPYC).", "HSE06+SOC single point with band energies (40 atoms, 8 k-points, bands at 1 k-point): 5.4 min on 32 vCPUs (AMD EPYC).", "Together these used 4.2 vCPU-hours."]}}